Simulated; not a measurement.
{"formula": "FeSc2S4", "space_group": "Fd-3m", "property": "Raman spectrum", "method": {"name": "harmonic modes at Γ, from force constants by displacements in r²SCAN", "program": "The DFT code, with our own scripts for the modes and their symmetries", "known_error": "In our tests on 11 magnets with a gap, ten of them with a U, half of 62 measured Raman lines were met within 1.2%, and nine in ten within 3.8%."}, "notes": ["Only a few kinds of bond are examined in naming a mode's motion, so it may also stretch others.", "The magnetic order has less symmetry than the atoms, and the modes are averaged over its domains, so any splitting that it causes is left out.", "Scattering by magnons is left out.", "The remaining notes are on the crystal's structure and ground state.", "r²SCAN can choose the wrong magnetic order, or give one to a crystal that really has none."], "caution": "Some of these results are doubtful; see the notes after them.", "structure": {"origin_choice": 2, "cell": {"a": 10.501}, "sites": [["Fe", "8a", 0.125, 0.125, 0.125], ["Sc", "16d", 0.5, 0.5, 0.5], ["S", "32e", 0.2544, 0.2544, 0.2544]], "relaxed_in": "r²SCAN", "starting_structure": "a measured one from the Crystallography Open Database"}, "values": {"lines_allowed_by_symmetry": 5, "strongest_line_cm-1": null, "strongest_line_percent_of_area": null, "strongest_line_efficiency_1e-9_per_cm_per_sr": null, "total_efficiency_1e-9_per_cm_per_sr": null, "lines": [{"frequency_cm-1": 143, "symmetry": "T2g", "kinetic_energy_and_motion": "Fe 83%, S 17%"}, {"frequency_cm-1": 209, "symmetry": "Eg", "kinetic_energy_and_motion": "S 100%"}, {"frequency_cm-1": 265, "symmetry": "T2g", "kinetic_energy_and_motion": "S 94%"}, {"frequency_cm-1": 317, "symmetry": "T2g", "kinetic_energy_and_motion": "S 89%; stretches Fe–S"}, {"frequency_cm-1": 355, "symmetry": "A1g", "kinetic_energy_and_motion": "S 100%; stretches Fe–S"}], "optical_modes_by_where_symmetry_allows_them": {"Raman": "A1g + Eg + 3T2g", "infrared": "4T1u", "neither Raman nor infrared": "2A2u + 2Eu + T1g + 2T2u"}}, "ground_state": {"method": "r²SCAN", "program": "dft", "energy_above_hull_meV_per_atom": 29, "magnetic_order": "antiferromagnetic"}, "notes_on_the_results": {"notes": ["The lines' areas aren't calculated. The DFT code gives a magnet's only in a GGA, and in PBEsol without a U this one has no gap, or almost none.", "Its harmonic spectrum, by frozen waves, isn't settled, since shifts of the atoms by about 0.003 Å changed the energy or the moments by more than harmonic forces allow. So its stability isn't known, and the same may have spoilt the numbers here.", "The remaining notes are on the crystal's structure and ground state.", "In its magnetic order, a distortion strains the crystal by up to 0.5% and shifts atoms by up to 0.02 Å, which is averaged out in the structure that is given.", "Calculated moments can open a gap as narrow as this crystal's in one that is really a metal, as r²SCAN's do in TaSe₂, though a real gap may also be wider."]}, "run_times": {"this_property": ["r²SCAN finite-difference Γ-point phonons with their ground state (28 atoms, 72 k-points, spin-polarised): 29 min on 16 vCPUs (AMD EPYC).", "PBEsol single point (28 atoms, 3×3×3 k-mesh, spin-polarised): 17 s on 4 vCPUs (AMD EPYC).", "Together these used 7.7 vCPU-hours."]}}